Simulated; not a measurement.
{"step": "CuCl* → Cu* + Cl*", "face": "η₂-CuAl(001)", "about": "Part of a network of reactions for the thermal atomic layer deposition of CuAl on itself. The slab was cut from the crystal at rev-vdW-DF2's lattice (a = 12.064, b = 4.085, c = 6.914 Å), and is 11.3 Å thick, with its lowest 70% of atoms held and Al and Cu outermost. That cell is monoclinic, with β = 124.9°. In rev-vdW-DF2 it had the lowest surface energy of 43 endings of 6 low-index faces that aren't polar, each in its smallest cell, at chemical potentials midway between those of the film's equilibria with its two neighbouring solids. In rev-vdW-DF2's tests of this slab with Cl, CO and an adatom, a finer k-mesh than the energies' moved an energy of adsorption by up to 0.02 eV (1.6%), a wider cell (where the site was the same) by 0.01 eV (1.1%), and more held layers by 0.05 eV (3.6%), where the percentages are of those energies' mean size. The film is taken to be this form of the crystal, though it may grow in another, or be amorphous.", "method": "Plane-wave PAW DFT in our DFT code. rev-vdW-DF2 made the structures and vibrations, from starts that learned potentials proposed, and r²SCAN+rVV10, optB88-vdW and RPBE are single points on those structures. optB88-vdW is close kin to rev-vdW-DF2, so their agreement shows little, and RPBE has no dispersion, so it binds large fragments too weakly. A star marks what is adsorbed. Each fragment is alone in its cell on a clean face, where a film that grows is crowded and rough. Energies are electronic, with no zero-point energy unless they say so. The slab is Al60Cu55, with its lowest 80 atoms held, in a cell of 1.23 nm² by 27.5 Å, with a dipole correction. Its k-mesh is 2×2 shifted for structures and 3×3 shifted for energies, which are extrapolated from a Gaussian smearing of 0.2 eV. Each energy had a search for lower electronic states. rev-vdW-DF2's also tested for a magnet, and the other methods have spin only where it found one. Wavenumbers are with the slab held still, so by the reduced mass the stretch of a bond to one of its atoms is too low, by up to about half where that atom is much the lighter. Reactants and products are each at their lowest found, and apart, from runs that aren't among those timed here. For a metal complex that any cycle doses, a whole silane, H2, O2, O3 and N2O, that is only among the forms in which it lands from the gas. Free molecules and solids were relaxed in rev-vdW-DF2 too, in cells and meshes of their own, and each method has one cutoff for them and the slab. Atoms count as bonded within 1.22 times the sum of their covalent radii plus 0.1 Å, and hollows of different stacking aren't told apart.", "search": "The learned potential PET-MAD began 18 scans and 40 guesses with the bonds half made, and refined the lowest, which it also tried at 24 other places. Another learned potential climbed from 32 copies of the lowest tops. DFT tried 2 of the lowest paths, and a lower one may exist. Moves between sites and conformers are taken to be faster than the step. One calculator jumped between all these structures, which is the likely cause of any warning on its trajectory's energy.", "known_errors": ["Against 15 barriers of small molecules on Ru, Rh, Ir and NiAl, derived from measurements (three are those of functionals that match molecular beams, one of them RPBE), the mean absolute error was 0.41 eV (46% of the mean size) in rev-vdW-DF2, 0.50 (55%) in r²SCAN+rVV10, 0.35 (39%) in optB88-vdW and 0.16 (18%) in RPBE. On average rev-vdW-DF2 put the 7 from the gas 0.56 eV (77%) too low, the 5 splittings on the surface 0.29 eV (31%) too low and the 3 recombinations 0.28 eV (22%) too high. In rev-vdW-DF2, 29 differences between them of over 0.2 eV (0.87 on average) were 58% off, and 86% had the right sign. So rev-vdW-DF2 missed our pass mark (0.2 eV and 25%, with differences under 50% off and 85% right in sign). RPBE met it. Trends between faces are barely tested. No measured case had a halogen, a precursor or a large ligand, or was on Mo or a silicide.", "In all 26 whole reactions that were checked against tabulated enthalpies (of metal halides, carbonyls and RuO₄), all four methods put the way from the gaseous precursor to the film too far uphill, by a mean 1.6 to 1.9 eV a molecule (47% to 57% of the mean size). Their spread doesn't show this error, and how it's shared among the steps is unknown.", "A random 162 steps were searched again on PET-MAD alone, about three times as hard and from another seed. In rev-vdW-DF2 its top was over 0.1 eV lower (about 14% of a typical barrier) in 24, and that much higher in 11. Only 10 of the lower ones were converged saddles that lead to the products, and those were at most 0.5 eV lower.", "As a test of the program alone, VASP made r²SCAN+rVV10 single points on the same structures for 1099 steps of smaller fragments without spin. Its barriers differed from our DFT code's by a mean 0.004 eV (0.6% of their mean size), and by at most 0.03."], "outcome": "The top is a saddle that was converged on DFT's forces, with a negative curvature along its mode. DFT relaxations from its two sides gave the structures before and after it. Those could stop at 0.05 eV/Å, so either may be a shelf and no true minimum.", "top_above_the_reactants_eV": {"rev-vdW-DF2": 0.43, "r²SCAN+rVV10": 0.6, "optB88-vdW": 0.39, "RPBE": 0.48, "range": "0.21 eV, 44% of their mean size (0.21 eV without RPBE)"}, "top_above_the_free_molecule_eV": {"rev-vdW-DF2": -3.09, "r²SCAN+rVV10": -3.27, "optB88-vdW": -3.17, "RPBE": -2.36, "range": "0.91 eV, 31% of their mean size (0.18 eV without RPBE)", "signs": "agree"}, "reaction_energy_eV": {"rev-vdW-DF2": 0.21, "r²SCAN+rVV10": 0.41, "optB88-vdW": 0.14, "RPBE": 0.17, "range": "0.27 eV, 116% of their mean size (0.27 eV without RPBE)", "signs": "agree"}, "rates": {"about": "By transition-state theory, at kT/h over the highest in free energy of the top and the two sides, with no tunnelling, diffusion or count of equivalent paths. Where two fragments meet, a constant is per site, and is to be multiplied by both coverages. The adsorbate's atoms vibrate harmonically on a rigid slab, with imaginary modes and those under 50 cm⁻¹ raised to that, which understates the entropy of what is loosely bound.", "°C": [200, 300, 400], "forward": {"rev-vdW-DF2_zero_point_change_to_the_top_eV": -0.01, "rev-vdW-DF2_prefactor_over_the_top_at_300_°C_per_s": "2.9e+12", "log10_rate_constant_per_s": {"rev-vdW-DF2": [8.0, 8.8, 9.3], "r²SCAN+rVV10": [6.1, 7.3, 8.0], "optB88-vdW": [8.4, 9.1, 9.6], "RPBE": [7.5, 8.4, 9.0], "range": [2.3, 1.8, 1.6], "range_without_RPBE": [2.3, 1.8, 1.6]}}, "backward": {"rev-vdW-DF2_zero_point_change_to_the_top_eV": -0.01, "rev-vdW-DF2_prefactor_over_the_top_at_300_°C_per_s": "1.5e+12", "log10_rate_constant_per_s": {"rev-vdW-DF2": [9.9, 10.3, 10.6], "r²SCAN+rVV10": [10.2, 10.6, 10.8], "optB88-vdW": [9.6, 10.1, 10.4], "RPBE": [8.9, 9.5, 9.9], "range": [1.3, 1.1, 0.9], "range_without_RPBE": [0.6, 0.5, 0.4]}}, "from_the_gas": {"about": "Of an ideal gas that is trapped at every collision, and then either leaves or takes this step, on 15 sites a nm².", "collisions_per_site_and_s_at_10_Pa": [8100.0, 7400.0, 6800.0], "log10_chance_per_collision": {"rev-vdW-DF2": [0.0, 0.0, 0.0], "r²SCAN+rVV10": [0.0, 0.0, 0.0], "optB88-vdW": [0.0, 0.0, 0.0], "RPBE": [0.0, 0.0, 0.0], "range": [0.0, 0.0, 0.0], "range_without_RPBE": [0.0, 0.0, 0.0]}}}, "in_rev-vdW-DF2": {"apart": {"CuCl*": "Cu to 3 Al and 2 Cu; Cl to 1 Al", "Cu*": "Cu to 3 Al and 2 Cu", "Cl*": "Cl to 1 Al"}, "along_the_path": {"before": {"eV_against_the_top_on_the_structures_mesh": -0.29, "parting_Cu1–Cl2_Å": 2.34, "bonded": "Cu to 3 Al and 2 Cu; Cl to 1 Al"}, "top": {"eV_against_the_top_on_the_structures_mesh": 0.0, "parting_Cu1–Cl2_Å": 3.15, "bonded": "Cu to 3 Al and 2 Cu; Cl to 2 Al"}, "after": {"eV_against_the_top_on_the_structures_mesh": -0.15, "parting_Cu1–Cl2_Å": 4.53, "bonded": "Cu to 3 Al and 2 Cu; Cl to 1 Al"}}, "at_the_top": {"bonds_to_the_slab_Å": {"Cu1–Al(s)": [2.44, 2.48, 2.58], "Cu1–Cu(s)": [2.45, 2.53], "Cl2–Al(s)": [2.32, 2.82]}, "bader_charge_e": -1.42, "bader_charges_e": {"Cu1": -0.59, "Cl2": -0.82}, "work_function_eV": {"clean": 4.09, "with_it": 4.43}, "d_band_centre_of_the_bonded_atoms_when_clean_eV": -3.68, "largest_move_of_a_slab_atom_Å": 0.43, "wavenumbers_cm-1": "62i 84 106 133 148 223", "structure_Å": "Cu1 0.00 0.00 1.10; Cl2 2.38 -1.84 2.04; Cu(s) 0.22 0.05 -1.34; Al(s) -1.20 1.82 -0.09; Al(s) 2.36 -0.47 0.17; Cu(s) 1.30 1.91 0.05; Al(s) -1.05 -2.00 0.16; Al(s) 2.47 -3.93 0.14"}}, "run_times": ["a search for a fragment's poses with the learned potential PET-MAD (117 atoms): 440 s on 16 vCPUs (Intel Xeon).", "a search for a step's saddles with the learned potential PET-MAD (117 atoms): 2,062 s on 16 vCPUs (Intel Xeon).", "rev-vdW-DF2 search for a saddle and its ends in our DFT code, with the learned potential PET-MAD choosing the steps (117 atoms): 676 s on 16 vCPUs (AMD EPYC).", "rev-vdW-DF2 relaxation of a slab in our DFT code (115 atoms): 109 s on 16 vCPUs (Intel Xeon).", "rev-vdW-DF2 single point on a slab in our DFT code, with a search for lower electronic states, 3 runs (115 to 117 atoms): 61 to 722 s each on 16 vCPUs (Intel Xeon).", "r²SCAN+rVV10 single point on a slab in our DFT code, with a search for lower electronic states, 2 runs (115 to 117 atoms): 171 to 220 s each on 16 vCPUs (AMD EPYC).", "optB88-vdW single point on a slab in our DFT code, with a search for lower electronic states, 2 runs (115 to 117 atoms): 73 to 266 s each on 16 vCPUs (Intel Xeon).", "RPBE single point on a slab in our DFT code, with a search for lower electronic states, 2 runs (115 to 117 atoms): 43 to 157 s each on 16 vCPUs (AMD EPYC, Intel Xeon).", "searches for saddles and their ends with a learned potential, and not DFT (117 atoms): 9 s on one shared H100.", "rev-vdW-DF2 force constants of an adsorbate by finite differences in our DFT code (117 atoms): 246 s on 16 vCPUs (AMD EPYC)."]}